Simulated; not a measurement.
{"formula": "ZrRh4Sn3", "space_group": "I4/mmm", "property": "relaxed structure and formation energy", "method": {"name": "r²SCAN", "program": "dft", "known_error": "On alloys and other crystals with few anions or none in our tests, it missed measured formation enthalpies by 0.05 eV per atom and volumes by 1.5% on average. Its competing phases and elements may have used any of our builds. Put on one zero, their energies agreed within 0.13 meV per atom in nine of ten, but about one magnetic run in fifty ended in another state."}, "notes": ["A learned potential took the relaxation's first steps, and DFT finished it. No distortion of lower symmetry was looked for, except any that an order of spins or orbitals brings, so the crystal may be unstable against one.", "The values with spin–orbit coupling rest on a further run, with no atom moved and the spins started along c. All the others leave it out.", "The hull is built from a list of measured and predicted phases of these elements, in the same method. Most of those were relaxed by a learned potential and then loosely by DFT, which in a few left the potential's cell as it was.", "In our tests the cohesive energies of 22 transition metals missed by 0.4 eV per atom on average, and a compound carries its elements' errors in proportion.", "The states at the Fermi level are averaged over about 0.1 eV.", "A label such as Sn1 counts that element's sites, in the structure's order.", "The formation energy is relative to ω-Zr (lower in r²SCAN than its usual form), fcc Rh and grey Sn.", "Our list of phases has no other structure of this formula, so none was compared.", "r²SCAN puts grey tin, the reference for Sn, about 0.1 eV per atom too far below white tin, the metal (against the real difference in Mehl et al., arXiv:2010.07168). So a metal's formation energy can be about 0.1 eV too high for each Sn atom, as our fit to measured intermetallics also finds, with a wide scatter. That changes its energy above the hull only where elemental Sn is a competing phase."], "caution": "Some of these results are doubtful; see the notes after them.", "values": {"formation_energy_eV_per_atom": -0.55, "energy_above_hull_meV_per_atom": 115, "cohesive_energy_eV_per_atom": 5.2, "band_gap_eV": 0.0, "states_at_fermi_level_per_eV_per_atom": 0.6, "unenhanced_sommerfeld_coefficient_mJ_per_K2_per_mol_of_atoms": 1.42, "density_g_per_cm3": 10.5, "volume_Å3_per_atom": 16.98, "magnetic_order": "ferromagnetic", "kind_of_order_is_decided_in_this_method": false, "net_moment_μB_per_formula_unit": 0.91, "formation_energy_with_spin_orbit_eV_per_atom": -0.544, "band_gap_with_spin_orbit_eV": 0.0, "states_at_fermi_level_with_spin_orbit_per_eV_per_atom": 0.61, "dimensions_of_bonding": 3, "is_polar": false, "nearest_neighbours_Å": {"Rh–Sn": 2.8, "Zr–Rh": 2.81}, "neighbours": {"Zr": "8 Rh at 2.81 Å and 6 Sn (4 at 3.15 and 2 at 3.40 Å)", "Rh": "6 Sn (2 at 2.80 and 4 at 2.81 Å), 2 Zr at 2.81 Å and 4 Rh at 3.15 Å", "Sn1": "8 Rh at 2.81 Å and 4 Zr at 3.15 Å", "Sn2": "8 Rh (4 at 2.80 and 4 at 2.81 Å), 4 Sn at 3.15 Å and 1 Zr at 3.40 Å"}, "lowest_mixture_of_other_formulas": [{"formula": "RhSn", "space_group": "Pnma", "share_of_atoms": 0.542, "formation_energy_eV_per_atom": -0.488, "structure_is_by_analogy": true}, {"formula": "Zr2Rh3Sn2", "space_group": "R3m", "share_of_atoms": 0.292, "formation_energy_eV_per_atom": -0.867, "structure_is_by_analogy": true}, {"formula": "Zr2Rh5Sn", "space_group": "Pbam", "share_of_atoms": 0.167, "formation_energy_eV_per_atom": -0.885, "structure_is_from": "Alexandria"}], "energy_above_that_mixture_meV_per_atom": 115}, "structure": {"cell": {"a": 4.461, "c": 13.656}, "sites": [["Zr", "2a", 0, 0, 0], ["Rh", "8g", 0, 0.5, 0.1254], ["Sn", "2b", 0, 0, 0.5], ["Sn", "4e", 0, 0, 0.2491]], "relaxed_in": "r²SCAN", "before_relaxation": {"source": "a calculated one from the Alexandria database", "space_group": "I4/mmm", "cell": {"a": 4.51, "c": 13.722}, "sites": [["Zr", "2a", 0, 0, 0], ["Rh", "8g", 0, 0.5, 0.1242], ["Sn", "2b", 0, 0, 0.5], ["Sn", "4e", 0, 0, 0.2489]]}}, "notes_on_the_results": {"notes": ["The RhSn in the mixture lies 27 meV per atom below a measured form, which is in space group P2_13 (COD 1538742).", "The magnetic order is undecided, since a rougher run with opposed spins, which are slight within the atomic spheres, ended near or below parallel spins and wasn't followed up. DFT often gives a metal weak moments that the real one lacks, so this one's may not be real."]}, "run_times": {"relaxation_and_ground_state": ["The learned potential PET-MAD, first guess at the structure, which DFT may not use (8 atoms): 17 s on 4 vCPUs (AMD EPYC).", "r²SCAN single point, 14 runs: from 7 s (8 atoms, 243 k-points, light settings) to 77 s (16 atoms, 128 k-points, spin-polarised, light settings) on 4 vCPUs (Intel Xeon), summing to 8.2 min.", "r²SCAN single point, 4 runs (16 atoms, 128 k-points, spin-polarised, light settings): 15 to 34 s each on 16 vCPUs (Intel Xeon), summing to 93 s.", "r²SCAN relaxation, 3 runs (8 atoms): from 16 s (800 k-points, 6 steps) to 32 s (800 k-points, spin-polarised, 5 steps) on 16 vCPUs (Intel Xeon), summing to 65 s.", "r²SCAN single point with band energies (8 atoms, 800 k-points, bands at 172 k-points, spin-polarised): 28 s on 16 vCPUs (Intel Xeon).", "r²SCAN single point with density of states (8 atoms, 147 k-points, 1,176-point k-mesh for the density of states, spin-polarised): 13 s on 16 vCPUs (Intel Xeon).", "r²SCAN+SOC single point with density of states (8 atoms, 147 k-points, 1,176-point k-mesh for the density of states): 38 s on 16 vCPUs (Intel Xeon).", "Together these used 97 vCPU-minutes."]}}